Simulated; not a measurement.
{"formula": "CsGd2Ag3Se5", "space_group": "Cmcm", "property": "altermagnetism and spin splitting", "method": {"name": "r²SCAN+rVV10", "program": "dft", "known_error": "Its classing of a given order agreed with a second analysis for all 137 antiferromagnets in our tests, so it is as sure as the calculated order and structure."}, "notes": ["These values belong to the calculated collinear order, which may well not be the real one, and another order would have others.", "The remaining notes are on the crystal's structure and ground state.", "The gap in r²SCAN+rVV10 is typically 20 to 30% too narrow, by our tests.", "r²SCAN+rVV10 can choose the wrong magnetic order, or give one to a crystal that really has none."], "values": {"is_altermagnet": false, "largest_spin_moment_within_a_sphere_μB": 6.98, "best_other_order_less_best_altermagnet_meV_per_magnetic_atom": -2.0}, "structure": {"cell": {"a": 4.292, "b": 15.385, "c": 17.515}, "sites": [["Cs", "4c", 0, 0.0611, 0.25], ["Ag", "4c", 0, 0.3437, 0.25], ["Ag", "8f", 0, 0.4174, 0.5396], ["Gd", "8f", 0, 0.1929, 0.5952], ["Se", "4c", 0, 0.7468, 0.25], ["Se", "8f", 0, 0.1797, 0.07], ["Se", "8f", 0, 0.4326, 0.1171]], "relaxed_in": "r²SCAN+rVV10", "starting_structure": "a measured one from the Crystallography Open Database"}, "ground_state": {"method": "r²SCAN+rVV10", "program": "dft", "energy_above_hull_meV_per_atom": 0, "magnetic_order": "antiferromagnetic"}, "notes_on_the_results": {"notes": ["In the calculated order, spins are opposed in all of the Gd–Gd pairs at 4.29 Å and in half at 4.34 Å. The real crystal's pattern can be another.", "It isn't an altermagnet, since a translation takes one spin's atoms to the other's, which makes the two spins' bands the same at every k-point. Of the orders that were searched, the best altermagnet lies 2 meV per Gd higher. That compares the best order of each sort on the structure and k-points of the search's rougher runs, and so leaves out what each gains by relaxing."]}}